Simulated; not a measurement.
{"formula": "CsRb3In2Br6", "space_group": "C2/m", "property": "effective masses", "method": {"name": "r²SCAN+rVV10 without spin–orbit coupling or phonons, as the bare bands' conductivity masses, averaged over each edge's carriers at 300 K", "program": "The DFT code and BoltzTraP2 26.3.1", "known_error": "We have no test on bands as narrow as its holes', whose masses depend strongly on the functional, and whose real carriers often hop as small polarons, while in our tests the electrons' masses of 12 semiconductors were 8% off HSE06's."}, "notes": ["A carrier's mass is the harmonic mean over directions.", "The distance to the next band is the least at one k-point, among the states within 0.1 eV of the edge.", "Spin–orbit coupling on its heavy atoms can change the masses markedly.", "Coordinates of k are in the reciprocal axes of the conventional cell.", "The remaining notes are on the crystal's structure and ground state.", "The gap of a halide in r²SCAN+rVV10 is typically 25 to 35% too narrow, by our tests."], "structure": {"cell": {"a": 21.069, "b": 4.822, "c": 9.67, "beta": 103.91}, "sites": [["Cs", "2a", 0, 0, 0], ["Rb", "2c", 0, 0, 0.5], ["Rb", "4i", 0.3347, 0, 0.1702], ["In", "4i", 0.3302, 0, 0.6647], ["Br", "4i", 0.1719, 0, 0.091], ["Br", "4i", 0.1705, 0, 0.577], ["Br", "4i", 0.4977, 0, 0.7358]], "relaxed_in": "r²SCAN+rVV10", "starting_structure": "a calculated one from the Alexandria database"}, "values": {"electron_mass_mₑ": 0.62, "electron_masses_by_direction_mₑ": {"along b": 0.4, "at 3° from the normal to the ab plane": 0.63, "at 3° from a": 1.4}, "electron_density_of_states_mass_mₑ": 0.65, "effective_density_of_conduction_states_at_300_K_per_cm3": 1.3e+19, "conduction_bottom_at": "zone-boundary point k = (1, 0, −0.5)", "distance_to_the_next_conduction_band_eV": 0.19, "hole_mass_mₑ": 9.3, "hole_masses_by_direction_mₑ": {"along b": 6.3, "at 16° from c": 10, "at 16° from the normal to the bc plane": 14}, "hole_density_of_states_mass_mₑ": 14, "effective_density_of_valence_states_at_300_K_per_cm3": 1.4e+21, "valence_top_at": "near k = (0.42, 0.41, 0.4)", "distance_to_the_next_valence_band_eV": 0.0}, "ground_state": {"method": "r²SCAN+rVV10", "program": "dft", "energy_above_hull_meV_per_atom": 56, "magnetic_order": "none"}, "run_times": {"this_property": ["r²SCAN+rVV10 single point with band energies, 5 runs (12 atoms, 24 k-points): from 4 s (bands at 40 k-points) to 32 s (bands at 320 k-points) on 16 vCPUs, summing to 92 s.", "r²SCAN+rVV10 single point with band energies (12 atoms, 24 k-points, bands at 1 k-point): 13 s on 4 vCPUs (Intel Xeon).", "BoltzTraP2, band interpolation and Boltzmann transport (12 atoms, 4 bands, 548 irreducible k-points): 4 s on 4 vCPUs (AMD EPYC).", "Together these used 26 vCPU-minutes."]}}